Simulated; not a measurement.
{"formula": "BaNi3Si2", "space_group": "C2/m", "property": "electric field gradients and quadrupole couplings", "method": {"name": "r²SCAN", "program": "our DFT code", "known_error": "In our tests on 74 crystals, 83 quadrupole couplings of various elements lay typically 10% from the measured ones, and within 25% four times in five, though small ones can be far off."}, "notes": ["The gradients are for atoms at rest. Vzz is the tensor's principal value of largest size. A coupling is the size of eQVzz/h, for the isotope's tabulated quadrupole moment Q (Stone, IAEA, INDC(NDS)-0833, 2021). A site's number counts its element's sites in the structure's order."], "caution": "Some of these results are doubtful; see the notes after them.", "values": {"sites": {"Ba": {"Vzz_1e21_V_per_m2": -13.6, "asymmetry": 0.24, "Vzz_axis": "towards a neighbouring Ni", "isotope": "137Ba", "quadrupole_coupling_size_MHz": 77.4, "highest_NQR_line_MHz": 39.1}, "Ni1": {"Vzz_1e21_V_per_m2": 2.36, "asymmetry": 0.35, "isotope": "61Ni", "quadrupole_coupling_size_MHz": 9.24, "highest_NQR_line_MHz": 4.71}, "Ni2": {"Vzz_1e21_V_per_m2": -3.74, "asymmetry": 0.67, "isotope": "61Ni", "quadrupole_coupling_size_MHz": 14.7, "highest_NQR_line_MHz": 7.85}, "Ni3": {"Vzz_1e21_V_per_m2": 0.88, "asymmetry": 0.25, "isotope": "61Ni", "quadrupole_coupling_size_MHz": 3.45, "highest_NQR_line_MHz": 1.74}, "Si1": {"Vzz_1e21_V_per_m2": 1.77, "asymmetry": 0.53}, "Si2": {"Vzz_1e21_V_per_m2": 2.62, "asymmetry": 0.57}}}, "structure": {"cell": {"a": 14.784, "b": 3.877, "c": 7.917, "beta": 113.06}, "sites": [["Ba", "4i", 0.1443, 0, 0.062], ["Ni", "4i", 0.0386, 0, 0.3896], ["Ni", "4i", 0.3128, 0, 0.5498], ["Ni", "4i", 0.412, 0, 0.3698], ["Si", "4i", 0.1797, 0, 0.6324], ["Si", "4i", 0.474, 0, 0.7496]], "relaxed_in": "r²SCAN", "starting_structure": "a calculated one from the Alexandria database"}, "ground_state": {"method": "r²SCAN", "program": "our DFT code", "energy_above_hull_meV_per_atom": 96, "magnetic_order": "none"}, "notes_on_the_results": {"notes": ["The gradient at Ni1, Ni2 and Ni3 is less sure than the known error says. In our repeats of gradients over 0.3 × 10²¹ V/m² that passed our other checks, our DFT code's and VASP's sizes differed by over a quarter at 17 of 48 sites of Ni and 12 of 44 of Ir, against 4% of all others.", "At Ni1, Ni2, Ni3, Si1 and Si2, a coarser mesh of k-points may change the gradient by up to a quarter, or by 0.04 × 10²¹ V/m² where it is small.", "The remaining notes are on the crystal's structure and ground state.", "Another structure of this formula, one from Alexandria in space group P6_3/mmc, lies 54 meV per atom below the crystal."]}, "run_times": {"this_property": ["Our DFT code, r²SCAN single point with electric field gradients, 2 runs (12 atoms): 36 s (525 k-points) and 41 s (1,000 k-points) on 16 vCPUs (Intel Xeon)."]}}